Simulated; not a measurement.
{"formula": "MnHPO3", "space_group": "P2_1/c", "property": "magnetic ordering temperature, exchange couplings and magnons", "method": {"name": "r²SCAN+U (U = 1.7 eV on Mn) fit to collinear orders' energies, with a classical Monte Carlo", "program": "The DFT code and UppASD 6.0.2", "known_error": "On oxides and fluorides with a U it was mostly too low, and came within a quarter of the measured ordering temperature for 7 of 9 in our first test but only 1 of 11 in a second, where it gave 0.1 to 2 times the measured one, and it was far too high for a ferromagnetic iodide."}, "notes": ["The couplings are from the energies of collinear orders, with the relaxed crystal held. 46 runs were made, in cells of up to 96 atoms. The k-meshes have 12 to 27 points.", "The magnons are from linear spin-wave theory without anisotropy.", "The Curie–Weiss temperature is much rougher than an ordering temperature, and can have the wrong sign where couplings compete.", "A coupling's neighbours are the number of such pairs that an atom of its first site has, on average.", "With the same couplings, quantum spins S would have mean-field and Curie–Weiss temperatures (S + 1)/S times as large as these classical ones.", "With a U the couplings and magnons may still be too strong. Classical spins order too low, which can hide that in the temperature.", "An element's sites are numbered as they come in the structure.", "The remaining notes are on the crystal's structure and ground state.", "In our tests on oxides of divalent Mn or Ni, the gap in r²SCAN with a U was mostly too narrow, by up to 1.8 eV.", "r²SCAN+U can choose the wrong magnetic order, or give one to a crystal that really has none."], "values": {"neel_temperature_K": 16, "mean_field_temperature_K": 24, "curie_weiss_temperature_K": -14, "model_keeps_the_order": true, "magnon_bandwidth_meV": 3.6, "fastest_magnon_speed_km_per_s": 1.0, "slowest_magnon_speed_km_per_s": 0.58, "mean_spins_with_what_they_induce_μB": {"Mn1": 5.0, "Mn2": 5.0}, "chief_couplings": [{"pair": "Mn2–Mn2", "distance_Å": 3.36, "neighbours": 1, "spins": "parallel", "J_meV": 2.25}, {"pair": "Mn2–Mn2", "distance_Å": 5.55, "neighbours": 2, "spins": "opposed", "J_meV": -0.01}, {"pair": "Mn2–Mn2", "distance_Å": 5.94, "neighbours": 2, "spins": "opposed", "J_meV": -0.34}, {"pair": "Mn2–Mn2", "distance_Å": 6.38, "neighbours": 2, "spins": "opposed", "J_meV": -0.32}, {"pair": "Mn1–Mn2", "distance_Å": 3.37, "neighbours": 1, "spins": "parallel", "J_meV": 0.16}, {"pair": "Mn1–Mn2", "distance_Å": 3.46, "neighbours": 1, "spins": "opposed", "J_meV": -2.05}, {"pair": "Mn1–Mn2", "distance_Å": 4.58, "neighbours": 1, "spins": "opposed", "J_meV": -1.02}, {"pair": "Mn1–Mn2", "distance_Å": 4.85, "neighbours": 1, "spins": "parallel", "J_meV": -0.18}, {"pair": "Mn1–Mn2", "distance_Å": 5.06, "neighbours": 1, "spins": "opposed", "J_meV": -0.06}, {"pair": "Mn1–Mn2", "distance_Å": 5.8, "neighbours": 1, "spins": "parallel", "J_meV": -0.07}, {"pair": "Mn1–Mn2", "distance_Å": 5.91, "neighbours": 1, "spins": "parallel", "J_meV": -0.07}, {"pair": "Mn1–Mn2", "distance_Å": 6.5, "neighbours": 1, "spins": "opposed", "J_meV": -0.29}, {"pair": "Mn1–Mn2", "distance_Å": 6.5, "neighbours": 1, "spins": "parallel", "J_meV": -0.02}, {"pair": "Mn1–Mn2", "distance_Å": 7.23, "neighbours": 1, "spins": "parallel", "J_meV": -0.01}, {"pair": "Mn1–Mn1", "distance_Å": 3.45, "neighbours": 1, "spins": "parallel", "J_meV": 0.7}, {"pair": "Mn1–Mn1", "distance_Å": 4.81, "neighbours": 1, "spins": "parallel", "J_meV": 0.09}, {"pair": "Mn1–Mn1", "distance_Å": 5.26, "neighbours": 2, "spins": "opposed", "J_meV": -0.02}, {"pair": "Mn1–Mn1", "distance_Å": 6.64, "neighbours": 2, "spins": "opposed", "J_meV": -0.31}, {"pair": "Mn1–Mn1", "distance_Å": 6.66, "neighbours": 2, "spins": "opposed", "J_meV": -0.12}, {"pair": "Mn1–Mn1", "distance_Å": 6.69, "neighbours": 2, "spins": "opposed", "J_meV": -0.36}]}, "structure": {"cell": {"a": 8.078, "b": 8.226, "c": 10.428, "beta": 124.89}, "sites": [["Mn", "4e", 0.027, 0.2083, 0.0127], ["Mn", "4e", 0.3219, 0.134, 0.8759], ["H", "4e", 0.2709, 0.5806, 0.877], ["H", "4e", 0.4007, 0.5062, 0.1449], ["P", "4e", 0.0919, 0.0074, 0.314], ["P", "4e", 0.4479, 0.6477, 0.2341], ["O", "4e", 0.0153, 0.5134, 0.3645], ["O", "4e", 0.0437, 0.084, 0.6518], ["O", "4e", 0.1493, 0.1746, 0.3934], ["O", "4e", 0.2833, 0.7288, 0.6411], ["O", "4e", 0.3483, 0.2081, 0.2273], ["O", "4e", 0.4687, 0.5917, 0.3838]], "relaxed_in": "r²SCAN+U (U = 1.7 eV on Mn)", "starting_structure": "a measured one from the Crystallography Open Database"}, "ground_state": {"method": "r²SCAN+U", "program": "dft", "energy_above_hull_meV_per_atom": 0, "magnetic_order": "antiferromagnetic"}, "notes_on_the_results": {"notes": ["They are fitted to E = −Σ J e·e over pairs of unit vectors, so a positive J favours parallel spins. There are 26 couplings, out to 7.3 Å, which take in those of longer bonds. Of the couplings, 6 are too small to tell from none, and taken as none. The fit misses the energies by 0.01 meV per spin, where those energies span 5.2 meV per spin.", "All of one atom's couplings add up to: Mn1 +5.64, Mn2 +6.84 meV. In such a sum each counts as positive where it favours this order. In the model, parallel spins lie 4.9 meV per spin above this order, with the structure held.", "In the model this order is stable against every small turn, so no spiral, canting or other order lies lower."]}, "run_times": {"this_property": ["r²SCAN+U single point, 46 runs (spin-polarised): from 23 s (48 atoms, 3×3×3 k-mesh) to 2.2 min (96 atoms, 12 k-points) on 16 vCPUs, summing to 38 min.", "UppASD, classical Heisenberg Monte Carlo temperature scan with the model's ground state and spin waves (8 spins and 74 couplings per cell, supercells of some thousands of spins): 14 s on 16 vCPUs (Intel Xeon).", "Together these used 10 vCPU-hours."]}}